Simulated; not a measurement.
{"formula": "Sc3Au2Zn9", "space_group": "Immm", "property": "plasma frequency and Fermi velocity", "method": {"name": "r²SCAN", "program": "The DFT code and BoltzTraP2 26.3.1", "known_error": "In our tests on 28 metals, its plasma frequencies missed the measured ones by 13% in the median and were mostly too high, most of all in the magnets Fe and FeSn, at 1.7 and 2.6 times the measured."}, "notes": ["BoltzTraP2 interpolated the bands from 7244 irreducible k-points. The sums over the Fermi surface are at 300 K, without spin–orbit coupling. The plasma frequency is Drude's, unscreened. All electrons are taken to have one mean free path λ, which isn't calculated. Correlations that make electrons heavier are left out."], "caution": "The crystal's structure or ground state is in some doubt; see the notes after the results.", "structure": {"cell": {"a": 4.22, "b": 9.506, "c": 11.583}, "sites": [["Sc", "2a", 0, 0, 0], ["Sc", "4i", 0, 0, 0.2876], ["Au", "4h", 0, 0.165, 0.5], ["Zn", "2d", 0.5, 0, 0.5], ["Zn", "8l", 0, 0.2723, 0.1461], ["Zn", "8l", 0, 0.373, 0.3528]], "relaxed_in": "r²SCAN", "starting_structure": "a calculated one from the Alexandria database"}, "values": {"plasma_frequency_eV": 4.44, "rms_fermi_velocity_1e5_m_per_s": 5.15, "resistivity_times_mean_free_path_1e-16_ohm_m2": 13.9, "lowest_plasma_frequency_eV": 3.78, "highest_plasma_frequency_eV": 4.81, "resistivity_times_mean_free_path_along_best_axis_1e-16_ohm_m2": 11.9, "resistivity_times_mean_free_path_along_worst_axis_1e-16_ohm_m2": 17.4}, "ground_state": {"method": "r²SCAN", "program": "dft", "energy_above_hull_meV_per_atom": 50, "magnetic_order": "none"}, "notes_on_the_results": {"notes": ["The plasma frequency is 4.81 eV along a, 4.65 along c and 3.78 along b, with a root mean square of 4.44. On their own k-mesh, these sums have 0.47 states per eV and atom at the Fermi level.", "The resistivity times λ is 11.9 × 10⁻¹⁶ Ω m² along a, 13.5 along c and 17.4 along b, with a harmonic mean of 13.9.", "The remaining notes are on the crystal's structure and ground state.", "Started from a learned potential's guess instead, DFT relaxes the crystal into another form, with space group Immm and 16.45 Å³ per atom, which is 10 meV per atom lower, and which the energy above the hull doesn't count."]}, "run_times": {"this_property": ["r²SCAN single point with band energies, 16 runs (14 atoms, 192 k-points): from 16 s (bands at 72 k-points) to 2.3 min (bands at 1,450 k-points) on 16 vCPUs (Intel Xeon), summing to 17 min.", "BoltzTraP2, band interpolation and Boltzmann transport, 5 runs (14 atoms): from 4 s (8 bands, 72 irreducible k-points) to 53 s (9 bands, 2,900 irreducible k-points) on 4 vCPUs (AMD EPYC), summing to 76 s.", "BoltzTraP2, band interpolation and Boltzmann transport (14 atoms, 9 bands, 7,244 irreducible k-points): 3.3 min on 32 vCPUs (AMD EPYC).", "Together these used 6.3 vCPU-hours."]}}